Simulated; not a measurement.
{"formula": "Ba2BiNpO6", "space_group": "C2/m", "property": "effective masses", "method": {"name": "r²SCAN without spin–orbit coupling or phonons, as the bare bands' conductivity masses, averaged over each edge's carriers at 300 K", "program": "The DFT code and BoltzTraP2 26.3.1"}, "notes": ["A carrier's mass is the harmonic mean over directions.", "The distance to the next band is the least at one k-point, among the states within 0.1 eV of the edge.", "The moments are held in their order, which a real crystal may have lost at 300 K. Another order, even of nearly the same energy, can halve or double a heavy mass.", "Values are capped at 50 mₑ. A heavier mass is only rough, and the interpolation's noise can make it far too light.", "In reality an actinide's 5f bands are much changed by spin–orbit coupling and by correlation, which are left out, so the figures for any edge that is made of them are only a rough guide.", "The remaining notes are on the crystal's structure and ground state.", "A partly filled 5f shell has several states in r²SCAN, and a calculation can end in one that is up to 0.1 eV per atom above the lowest, with another gap and another ranking of the magnetic orders.", "The ground state's moments on neptunium are the spins alone, without the orbital moments that spin–orbit coupling brings. The real moments on neptunium, and their order, may be quite different, or they may vanish.", "r²SCAN puts the filled 5f levels of neptunium too high and the empty ones too low, so the real gap may be much wider than r²SCAN's, as it was by 1.5 to 2 eV in our tests of three dioxides.", "The ground state's two gaps alone don't show whether spin–orbit coupling has inverted the bands.", "With spin–orbit coupling a gap in r²SCAN is usually too narrow, unless the bands are inverted, so it needn't be nearer the real one than the gap without.", "r²SCAN can choose the wrong magnetic order, or give one to a crystal that really has none."], "caution": "Some of these results are doubtful; see the notes after them.", "values": {"electron_mass_mₑ": 22, "electron_masses_by_direction_mₑ": {"at 23° from the normal to the ab plane": 14, "along b": 18, "at 3° from [10−1]": "over 50"}, "electron_density_of_states_mass_mₑ": 16, "effective_density_of_conduction_states_at_300_K_per_cm3": 1.5e+21, "distance_to_the_next_conduction_band_of_its_spin_eV": 0.0, "hole_mass_mₑ": 16, "hole_masses_by_direction_mₑ": {"at 19° from the normal to the ab plane": 6.5, "along b": 25, "at 19° from a": "over 50"}, "hole_density_of_states_mass_mₑ": 11, "effective_density_of_valence_states_at_300_K_per_cm3": 9.7e+20, "distance_to_the_next_valence_band_of_its_spin_eV": 0.43}, "structure": {"cell": {"a": 10.776, "b": 6.193, "c": 6.281, "beta": 125.68}, "sites": [["Ba", "4i", 0.2507, 0, 0.7405], ["Bi", "2a", 0, 0, 0], ["Np", "2d", 0, 0.5, 0.5], ["O", "4i", 0.2628, 0, 0.1805], ["O", "8j", 0.0482, 0.2603, 0.31]], "relaxed_in": "r²SCAN", "starting_structure": "a calculated one, made by putting other elements into a structure from the Materials Project or the Crystallography Open Database and relaxing it with the learned potential PET-OMat"}, "ground_state": {"method": "r²SCAN", "program": "dft", "energy_above_hull_meV_per_atom": 28, "magnetic_order": "antiferromagnetic"}, "notes_on_the_results": {"notes": ["Spin–orbit coupling, which is left out, takes much of r²SCAN's gap, so the real masses may be far from these, and even several times lighter.", "Electrons: 14.4 mₑ at 23° from the normal to the ab plane, 18.1 along b and 91 at 3° from [10−1], with a harmonic mean of 22.1. Their density-of-states mass, with all bands and valleys, is 15.6 mₑ. At the edge's own wavevector, the next band of its spin lies 0.06 eV higher. Among the states within 0.1 eV of the edge, that vertical distance falls to zero.", "Holes: 6.54 mₑ at 19° from the normal to the ab plane, 25.0 along b and 8700 at 19° from a, with a harmonic mean of 15.5. Their density-of-states mass, with all bands and valleys, is 11.5 mₑ. At the edge's own wavevector, the next band of its spin lies 0.43 eV lower. Among the states within 0.1 eV of the edge, that vertical distance is no smaller.", "The gap of these bands, 1.16 eV, is well under HSE06's, 2.91, so their edges may be other states than the real ones, or have other shapes.", "The magnetic cell is twice as large as the crystal's primitive cell. That folds the bands, so the next band can be the same one, brought from another wavevector."], "on_the_method": {"known_error": "We have no test on magnets or on bands as narrow as its electrons' and holes', whose masses depend strongly on the functional, and whose real carriers often hop as small polarons."}}, "run_times": {"this_property": ["r²SCAN single point with band energies, 4 runs (20 atoms, 108 k-points, spin-polarised): from 60 s (bands at 57 k-points) to 1.8 min (bands at 320 k-points) on 16 vCPUs (Intel Xeon), summing to 5.7 min.", "BoltzTraP2, band interpolation and Boltzmann transport (20 atoms, 14 bands, 225 irreducible k-points): 5 s on 4 vCPUs (AMD EPYC).", "Together these used 91 vCPU-minutes."]}}